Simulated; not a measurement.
{"formula": "Sr3CoPtO6", "space_group": "C2/c", "property": "vacancy", "of": {"defect": "Pt vacancy", "charge": 0}, "method": {"name": "r²SCAN+U (U = 2.3 eV on Co) supercell, relaxed in a fixed cell", "program": "dft", "known_error": ""}, "notes": ["Only the neutral defect was calculated, though in a crystal with a gap a charged one may cost less.", "The values leave out spin–orbit coupling.", "The remaining notes are on the crystal's structure and ground state.", "In our tests on oxides, the gap in r²SCAN with a U missed measured ones by 0.5 eV on average, and was about as often too wide as too narrow.", "r²SCAN+U can choose the wrong magnetic order, or give one to a crystal that really has none.", "With a U, an order of the d orbitals can distort a crystal far more than it really does."], "caution": "Some of these results are doubtful; see the notes after them.", "structure": {"cell": {"a": 9.334, "b": 9.603, "c": 6.679, "beta": 92.2}, "sites": [["Sr", "4e", 0, 0.1129, 0.25], ["Sr", "8f", 0.1836, 0.4312, 0.3859], ["Co", "4e", 0, 0.746, 0.25], ["Pt", "4c", 0.25, 0.25, 0], ["O", "8f", 0.0589, 0.3453, 0.0355], ["O", "8f", 0.1269, 0.0873, 0.9058], ["O", "8f", 0.2234, 0.3158, 0.7131]], "relaxed_in": "r²SCAN+U (U = 2.3 eV on Co)", "starting_structure": "a calculated one from the Materials Cloud three-dimensional crystals database, as copied in the data set Massive Atomic Diversity"}, "values": {"formation_energy_with_its_atom_put_in_its_element_eV": null, "element_as": null, "change_of_net_moment_muB": null}, "ground_state": {"method": "r²SCAN+U", "program": "dft", "energy_above_hull_meV_per_atom": 0, "magnetic_order": "ferromagnetic", "kind_of_order_is_decided_in_this_method": false}, "notes_on_the_results": {"notes": ["Those differ slightly, which adds to the error of any difference between the runs, and can by itself fail a check.", "Its energy isn't settled. It changes the moments of atoms over 5.2 Å away by up to 0.4 μB, so the supercell has left the crystal's magnetic state. It changes how the orbitals are filled over 5.2 Å away, so the supercell has left the crystal's state. In a supercell of 88 atoms that repeats every 11.3 Å, the calculation gave 3.52 eV for the vacancy, against fcc Pt (space group Fm-3m). That is after 0.10 eV was taken off, by an estimate, for electrons or holes that crowd the bands. The cell's net moment changed by +2.79 μB. A lone vacancy's energy in this crystal may be very different, so nothing here counts as a value. A learned potential (PET-OMat) gave DFT its first guess. Five further starting structures for DFT had a new bond or two between the vacancy's anions, or one anion moved into the empty site. Those gave no clearly lower form.", "The remaining notes are on the crystal's structure and ground state.", "The crystal's relaxation began in space group R-3c with 22 atoms in the primitive cell, and didn't keep that symmetry.", "The magnetic order is undecided, since the lowest states are too close to rank with confidence.", "The gap depends on the order: in r²SCAN+U and on the same k-points, another state, with opposed spins and no net moment, has a gap that is 0.17 eV wider."]}, "run_times": {"this_property": ["The learned potential PET-OMat, relaxations of a supercell with a vacancy (87 atoms, 1 defect position): 97 s on 16 vCPUs (AMD EPYC).", "r²SCAN+U relaxation in a fixed cell, 18 runs (4 k-points, spin-polarised): from 3.4 min (87 atoms, 26 steps) to 18 min (87 atoms, 35 steps) on 16 vCPUs, summing to 2.6 h.", "r²SCAN+U single point (22 atoms, 16 k-points, spin-polarised): 31 s on 4 vCPUs (Intel Xeon).", "r²SCAN+U single point, 3 runs (spin-polarised): from 22 s (22 atoms, 64 k-points) to 11 min (88 atoms, 16 k-points) on 16 vCPUs (Intel Xeon), summing to 17 min.", "r²SCAN+U relaxation in a fixed cell, with its SCF unconverged (87 atoms, 4 k-points, spin-polarised, 7 steps): 37 min on 16 vCPUs (Intel Xeon).", "r²SCAN+U relaxation in a fixed cell (87 atoms, 4 k-points, spin-polarised, 23 steps): 2.6 h on 32 vCPUs (Intel Xeon).", "Together these used 138 vCPU-hours.", "Its runs, timed or not, include those on the perfect crystal, but not any shared ones behind its element's energy."]}}